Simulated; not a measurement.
{"formula": "Co8Ni3", "space_group": "C2/m", "property": "Bader charges", "method": {"name": "r²SCAN, with Bader's analysis of the density", "program": "our DFT code", "known_error": "In our tests on over 100 crystals, our DFT code's and VASP's mean charges of an element differed by 0.01 e in the median, and by about 0.3 e at most, in perchlorates, where our DFT code's match a calculation with all the electrons."}, "notes": ["A Bader charge is not an oxidation state: in a salt it's usually smaller, and in an alloy it also counts how the atoms share the space.", "Our own script averages the atoms' charges, and gives any maximum of the density on a bond between two like atoms of a non-metal or metalloid to those atoms.", "Electrons between the atoms, as in an electride, count as an atom's unless the density has a maximum there.", "The remaining notes are on the crystal's structure and ground state.", "r²SCAN puts the magnetic metals Cr, Fe and Co too low in energy beside many of their compounds, so one that has been made can seem unstable, most of all where that element is among its competing phases.", "r²SCAN can give a metal moments that are too large, or that the real one lacks, and can choose the wrong order."], "structure": {"cell": {"a": 7.753, "b": 3.534, "c": 8.907, "beta": 105.88}, "sites": [["Co", "4i", 0.1819, 0, 0.2733], ["Co", "4i", 0.2726, 0, 0.9088], ["Co", "4i", 0.3627, 0, 0.5452], ["Co", "4i", 0.4536, 0, 0.1819], ["Ni", "2a", 0, 0, 0], ["Ni", "4i", 0.0902, 0, 0.6353]], "relaxed_in": "r²SCAN", "starting_structure": "a calculated one from the Alexandria database"}, "values": {"mean_charges_e": {"Co": 0.07, "Ni": -0.19}, "mean_basin_volumes_Å3": {"Co": 10.6, "Ni": 10.9}}, "ground_state": {"method": "r²SCAN", "program": "our DFT code", "energy_above_hull_meV_per_atom": 22, "magnetic_order": "ferromagnetic"}, "run_times": {"this_property": ["Our DFT code, r²SCAN single point with Bader charges (11 atoms, 800 k-points, spin-polarised): 89 s on 16 vCPUs (AMD EPYC)."]}}